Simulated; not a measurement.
{"material": "amorphous SiO₂/largely crystalline HfO₂ with an oxide layer of 50% V and 50% Zr", "family": "dipole layers between amorphous silica and largely crystalline hafnia", "design": {"dopant": "V", "codopant": "Zr", "share": 50}, "added_cations_1e14_per_cm2": {"V": 3.63, "Zr": 3.63}, "method": "Learned potentials made this structure. NEP89 quenched the two films, and PET-MAD relaxed them, and then, with every mass set to 25 u, melted the middle of the stack at 5000 K, held it at 3200 K for 4.5 ps, cooled it to 1400 K in 9 ps and then to 100 K, and relaxed it. r²SCAN at 500 eV (PAW, Γ point, dipole correction) then relaxed it for up to 12 steps, towards 0.12 eV/Å. Atoms tagged 0 stayed where the potentials put them, and those tagged 2 moved as one body. The undoped stacks' and crystalline oxides' values were calculated beforehand in the DFT code, with the same PAW files. A threshold shift is the vacuum step of a blank, which is the same stack with a layer of HfO₂, less this stack's.", "check_against_measurements": "This method missed its check: for six elements, differences between mean shifts were 0.32 V off, where 0.25 was allowed and predicting no change gives 0.44. That supports a large change's direction, and not its size. The other quantities are unchecked. No measured shift was compared for V. No measured shift was compared for Zr.", "limits": "There is no silicon channel, gate metal or fixed charge, and the layer was put at the interface by hand. The potentials have no explicit long-range electrostatics. PET-MAD's energies favour large dipoles more than r²SCAN's do, so it probably exaggerates differences between layers. The slab's free faces can set its gap. The melt's height is fixed by an assumed volume for each oxide, which the added thickness mostly repeats.", "note": "This is one small glass. Its step scatters from glass to glass by 0.6 to 1.2 V, depending on the layer, so only the mean of many is a prediction. A state's shares are as the DFT code divides it among the atoms, and another division would give other shares.", "zero_of_the_shifts": "The blank only adds HfO₂ to HfO₂, which should shift nothing, yet its vacuum step lies 0.26 ± 0.05 V from that of the stack with no layer, for an unknown cause. So the zero of these shifts is unsure by about that much, and those from the blank were mostly more negative than the measured ones. This layer's mean shift is negative from the blank and positive from the stack with no layer, so the calculation doesn't show which way it moves a threshold.", "threshold_shift_of_all_cells_V": {"mean": -0.211, "standard_error": 0.069, "cells": 127, "mean_from_the_stack_with_no_layer": 0.052}, "r2SCAN": {"vacuum_step_hafnia_less_silica_eV": -1.994, "slab_gap_eV": 2.64, "highest_filled_state_shares": {"Si": 0.01, "O": 0.95, "Hf": 0.03, "V": 0.01, "Zr": 0.01}, "lowest_empty_state_shares": {"Si": 0.0, "O": 0.26, "Hf": 0.01, "V": 0.67, "Zr": 0.06}, "threshold_shift_V": 0.454, "largest_force_left_eV_per_angstrom": 0.461, "dopants": {"V": {"effective_coordination_number": 3.66, "oxygen_bond_angstrom": 1.712, "share_of_its_oxygens_on_Si": 0.13, "share_of_its_oxygens_on_Hf": 0.27}, "Zr": {"effective_coordination_number": 4.74, "oxygen_bond_angstrom": 2.046, "share_of_its_oxygens_on_Si": 0.35, "share_of_its_oxygens_on_Hf": 0.24}}, "Si_O_Si_bridges": 42, "oxygens_on_one_Si": 12, "O_O_bonds": 0}, "structure_from_the_learned_potentials": {"cell_angstrom": [10.5, 10.5, 30.0], "elements": "Si O Si O O O O Si Si Si O Si Si O O O O O Si O O O Si Si O O Si O O Si Si O Si O O O O O Si O O Si O O O O O Si Si O O O O Si Si O O O O O O Si Si O O O O Si O Si O O O Hf Hf O Hf Hf O Hf Hf O O O O O O O O O Hf Hf Hf O O O O O O O Hf Hf Hf Hf O O O O Hf O O O Hf O O Hf O O O O O Hf O O O O O Hf O O O O Hf O Hf Hf Hf Hf O O O O O Hf O V V O O O O O O V V Zr O O O O O Zr Zr O O Zr O O O O", "tags": "11111001000011011001110101010110000100111000010100101100000111001011101122211121121121111122211112121112121211111212221211212212111211111211122111111111111111111111111111", "positions_angstrom": [[6.344, 6.857, 9.753], [9.658, 9.023, 12.864], [1.12, 2.496, 10.338], [2.536, 0.776, 13.263], [7.186, 0.938, 9.615], [4.228, 0.771, 6.12], [3.615, 0.023, 8.475], [0.347, 6.247, 10.205], [8.544, 1.323, 6.236], [1.654, 8.799, 6.741], [7.317, 7.693, 6.218], [6.32, 3.353, 6.273], [7.162, 6.446, 12.562], [7.978, 3.606, 9.328], [10.498, 6.438, 8.662], [6.847, 5.931, 11.018], [10.017, 4.934, 10.696], [3.289, 8.769, 6.572], [4.272, 9.977, 7.09], [6.615, 8.408, 10.222], [10.304, 0.876, 12.459], [2.385, 8.2, 15.384], [1.027, 1.058, 5.952], [6.762, 2.493, 9.238], [3.034, 5.487, 8.137], [5.702, 1.805, 13.061], [7.544, 6.204, 6.86], [10.32, 7.432, 11.124], [8.376, 9.32, 8.101], [3.547, 1.441, 16.721], [9.004, 3.666, 10.59], [3.107, 3.1, 7.247], [0.102, 6.146, 7.082], [7.594, 2.522, 5.688], [7.888, 10.376, 5.821], [10.013, 2.432, 10.266], [9.104, 5.886, 6.553], [1.35, 9.315, 8.282], [1.139, 1.606, 13.062], [9.498, 10.244, 10.239], [8.091, 3.451, 11.91], [2.081, 4.222, 7.782], [1.308, 1.248, 7.557], [0.946, 4.78, 6.774], [2.177, 1.953, 5.174], [1.535, 2.754, 11.896], [8.712, 1.345, 7.881], [6.456, 9.162, 11.696], [7.343, 9.203, 6.821], [6.665, 4.953, 6.28], [7.651, 10.234, 12.002], [1.139, 9.95, 5.694], [5.021, 9.838, 11.953], [3.38, 5.793, 9.765], [8.544, 0.18, 9.005], [5.803, 9.532, 7.212], [6.145, 2.661, 7.751], [0.892, 7.412, 6.432], [7.179, 6.339, 8.439], [6.404, 5.318, 13.436], [1.586, 3.623, 9.244], [9.29, 10.254, 11.884], [2.012, 0.276, 8.669], [4.918, 3.121, 5.436], [3.712, 4.818, 11.086], [10.025, 1.533, 5.592], [1.744, 1.012, 10.055], [9.968, 7.46, 12.711], [5.682, 2.945, 10.351], [3.613, 2.255, 5.947], [4.728, 6.695, 9.598], [0.578, 6.969, 13.721], [1.994, 9.72, 22.977], [9.0, 8.049, 24.108], [0.26, 5.612, 22.499], [0.279, 6.432, 20.383], [9.076, 2.708, 21.913], [0.896, 2.623, 16.382], [9.009, 4.623, 23.005], [3.856, 6.313, 18.376], [5.46, 8.172, 20.477], [7.25, 6.804, 24.236], [2.237, 4.842, 18.816], [7.32, 3.745, 21.423], [5.498, 1.657, 23.682], [0.134, 1.721, 17.918], [7.137, 6.046, 20.487], [8.889, 2.025, 20.017], [4.813, 1.467, 15.704], [3.589, 9.06, 20.882], [3.741, 0.322, 23.515], [7.242, 0.321, 23.526], [5.497, 8.057, 24.101], [0.171, 9.121, 20.704], [3.733, 3.772, 21.297], [2.289, 0.53, 16.339], [1.857, 10.083, 19.111], [3.752, 9.244, 24.818], [3.493, 5.762, 16.388], [9.0, 1.653, 23.698], [10.493, 0.637, 19.54], [1.809, 9.03, 17.01], [3.573, 0.335, 19.887], [3.76, 5.616, 22.498], [3.725, 6.462, 20.552], [1.999, 1.657, 23.68], [9.103, 7.424, 18.454], [1.989, 7.15, 22.301], [7.06, 4.35, 19.397], [3.842, 1.248, 21.72], [8.813, 4.705, 18.602], [7.286, 8.797, 20.896], [1.964, 2.756, 21.92], [5.51, 4.63, 22.995], [5.792, 7.168, 15.903], [0.239, 0.319, 23.525], [5.491, 7.149, 22.295], [3.75, 6.802, 24.238], [7.144, 1.195, 21.691], [0.246, 9.239, 24.826], [4.121, 1.411, 18.236], [7.175, 0.808, 19.567], [7.24, 9.242, 24.826], [2.355, 7.676, 18.548], [2.009, 4.627, 22.996], [0.25, 6.798, 24.244], [5.689, 2.544, 19.948], [7.265, 5.614, 22.497], [0.266, 3.76, 21.451], [5.117, 4.672, 18.655], [6.072, 3.994, 16.056], [5.499, 9.722, 22.966], [3.546, 3.372, 19.028], [7.02, 1.99, 17.855], [0.087, 5.656, 18.293], [9.006, 8.069, 20.382], [5.508, 2.744, 21.951], [1.996, 8.052, 24.106], [5.497, 10.191, 19.704], [1.765, 4.644, 13.764], [0.287, 1.228, 21.655], [9.003, 7.146, 22.3], [8.994, 9.716, 22.98], [1.878, 8.059, 20.445], [7.624, 1.928, 15.239], [3.145, 4.875, 12.876], [5.605, 8.847, 16.347], [8.705, 6.468, 12.93], [10.32, 9.575, 17.049], [7.1, 9.462, 17.164], [2.871, 2.949, 16.902], [0.484, 4.521, 16.607], [1.966, 6.362, 10.352], [6.458, 2.31, 16.228], [8.809, 8.691, 17.15], [6.106, 3.477, 12.191], [0.683, 2.197, 14.488], [4.307, 3.88, 13.631], [4.176, 9.256, 17.136], [3.635, 6.309, 13.678], [8.792, 10.065, 19.233], [1.652, 6.349, 15.244], [5.065, 5.497, 15.105], [5.423, 7.464, 18.666], [6.542, 7.913, 12.755], [4.479, 0.392, 13.536], [5.448, 9.591, 14.845], [8.704, 7.86, 15.82], [2.233, 2.082, 19.972], [0.679, 7.016, 16.906]]}, "structure_after_r2SCAN": {"cell_angstrom": [10.5, 10.5, 30.0], "elements": "Si O Si O O O O Si Si Si O Si Si O O O O O Si O O O Si Si O O Si O O Si Si O Si O O O O O Si O O Si O O O O O Si Si O O O O Si Si O O O O O O Si Si O O O O Si O Si O O O Hf Hf O Hf Hf O Hf Hf O O O O O O O O O Hf Hf Hf O O O O O O O Hf Hf Hf Hf O O O O Hf O O O Hf O O Hf O O O O O Hf O O O O O Hf O O O O Hf O Hf Hf Hf Hf O O O O O Hf O V V O O O O O O V V Zr O O O O O Zr Zr O O Zr O O O O", "tags": "11111001000011011001110101010110000100111000010100101100000111001011101122211121121121111122211112121112121211111212221211212212111211111211122111111111111111111111111111", "positions_angstrom": [[6.357, 6.85, 9.754], [9.653, 9.068, 12.835], [1.13, 2.511, 10.306], [2.451, 0.827, 13.188], [7.199, 0.977, 9.62], [4.228, 0.771, 6.12], [3.615, 0.023, 8.475], [0.352, 6.276, 10.192], [8.544, 1.323, 6.236], [1.654, 8.799, 6.741], [7.317, 7.693, 6.218], [6.32, 3.353, 6.273], [7.249, 6.464, 12.541], [8.022, 3.64, 9.284], [10.498, 6.438, 8.662], [6.9, 5.935, 11.016], [10.059, 4.948, 10.708], [3.289, 8.769, 6.572], [4.272, 9.977, 7.09], [6.627, 8.405, 10.209], [10.239, 0.942, 12.436], [2.473, 8.642, 14.962], [1.027, 1.058, 5.952], [6.791, 2.537, 9.229], [3.034, 5.487, 8.137], [5.572, 1.759, 12.836], [7.544, 6.204, 6.86], [10.259, 7.506, 11.008], [8.376, 9.32, 8.101], [3.715, 1.989, 16.453], [9.049, 3.68, 10.546], [3.107, 3.1, 7.247], [0.102, 6.146, 7.082], [7.594, 2.522, 5.688], [7.888, 10.376, 5.821], [10.03, 2.435, 10.199], [9.104, 5.886, 6.553], [1.35, 9.315, 8.282], [1.078, 1.68, 12.996], [9.493, 10.255, 10.239], [8.161, 3.427, 11.878], [2.081, 4.222, 7.782], [1.308, 1.248, 7.557], [0.946, 4.78, 6.774], [2.177, 1.953, 5.174], [1.504, 2.828, 11.857], [8.712, 1.345, 7.881], [6.448, 9.154, 11.678], [7.343, 9.203, 6.821], [6.665, 4.953, 6.28], [7.612, 10.257, 11.985], [1.139, 9.95, 5.694], [4.971, 9.752, 11.918], [3.37, 5.81, 9.761], [8.544, 0.18, 9.005], [5.803, 9.532, 7.212], [6.145, 2.661, 7.751], [0.892, 7.412, 6.432], [7.179, 6.339, 8.439], [6.527, 5.343, 13.453], [1.603, 3.642, 9.24], [9.25, 10.296, 11.87], [2.012, 0.276, 8.669], [4.918, 3.121, 5.436], [3.667, 4.843, 11.108], [10.025, 1.533, 5.592], [1.756, 1.025, 10.053], [10.007, 7.529, 12.609], [5.742, 3.066, 10.342], [3.613, 2.255, 5.947], [4.741, 6.679, 9.617], [0.758, 7.036, 13.44], [2.253, 10.507, 22.71], [9.259, 8.835, 23.84], [0.52, 6.399, 22.232], [0.484, 7.178, 20.162], [9.333, 3.477, 21.634], [1.036, 3.278, 16.035], [9.268, 5.409, 22.738], [4.148, 7.203, 18.1], [5.739, 8.979, 20.231], [7.51, 7.59, 23.968], [2.292, 5.525, 18.522], [7.584, 4.538, 21.171], [5.757, 2.443, 23.414], [0.483, 2.412, 17.667], [7.422, 6.864, 20.254], [9.16, 2.66, 19.788], [4.99, 1.711, 15.482], [3.854, 9.814, 20.647], [4.0, 1.108, 23.247], [7.501, 1.107, 23.259], [5.756, 8.844, 23.834], [0.44, 9.857, 20.564], [3.998, 4.538, 21.019], [2.569, 0.939, 16.131], [2.102, 10.747, 18.897], [4.012, 10.03, 24.55], [3.645, 6.27, 16.262], [9.26, 2.439, 23.43], [10.814, 1.388, 19.325], [1.946, 9.479, 16.595], [3.793, 1.079, 19.632], [4.02, 6.402, 22.23], [3.938, 7.257, 20.24], [2.259, 2.443, 23.412], [9.419, 8.043, 18.221], [2.248, 7.936, 22.034], [7.221, 5.17, 19.175], [4.128, 2.014, 21.436], [9.003, 5.338, 18.383], [7.576, 9.79, 20.512], [2.23, 3.543, 21.656], [5.77, 5.416, 22.727], [6.096, 7.282, 15.826], [0.499, 1.105, 23.257], [5.75, 7.935, 22.028], [4.009, 7.588, 23.971], [7.387, 1.948, 21.446], [0.505, 10.025, 24.559], [4.305, 2.137, 17.957], [7.524, 1.3, 19.424], [7.499, 10.028, 24.559], [2.409, 8.27, 18.299], [2.269, 5.413, 22.729], [0.51, 7.584, 23.977], [6.152, 3.306, 19.608], [7.525, 6.4, 22.23], [0.521, 4.528, 21.188], [5.202, 5.458, 18.509], [6.066, 4.211, 16.198], [5.758, 10.508, 22.698], [3.64, 4.153, 18.603], [7.346, 1.991, 17.463], [0.29, 6.303, 18.082], [9.314, 8.838, 20.094], [5.768, 3.501, 21.622], [2.256, 8.839, 23.839], [5.675, 10.904, 19.354], [1.926, 4.707, 13.917], [0.583, 2.009, 21.408], [9.262, 7.932, 22.032], [9.253, 10.503, 22.713], [2.136, 8.82, 20.186], [7.631, 2.471, 14.809], [3.252, 4.919, 12.904], [5.872, 8.98, 16.164], [8.794, 6.498, 12.907], [10.472, 10.082, 16.46], [7.378, 9.723, 16.836], [3.039, 3.508, 16.463], [0.616, 5.159, 16.317], [1.97, 6.422, 10.336], [6.605, 2.53, 16.026], [9.085, 9.066, 16.717], [6.205, 3.464, 12.211], [0.614, 2.362, 14.369], [4.435, 3.968, 13.665], [4.312, 9.153, 16.89], [3.754, 6.414, 13.567], [9.23, 10.715, 18.907], [1.83, 6.695, 15.043], [5.202, 5.647, 15.079], [5.856, 8.113, 18.502], [6.593, 7.914, 12.741], [4.386, 0.364, 13.43], [5.634, 9.707, 14.682], [8.939, 8.045, 15.522], [2.465, 2.838, 19.706], [0.861, 7.581, 16.599]]}, "run_times": ["melt and quench of 2 cells with the learned potential PET-MAD, 64 runs (170 atoms): 2,926 to 6,431 s each on 4 vCPUs (AMD EPYC, Intel Xeon).", "r²SCAN relaxation, 128 runs (170 atoms): 110 to 1,240 s each on 16 vCPUs (AMD EPYC, Intel Xeon).", "HSE06 single point, 3 runs (170 atoms): 637 to 2,384 s each on 16 vCPUs (AMD EPYC, Intel Xeon)."]}